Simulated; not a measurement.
{"formula": "BaAuZn3", "space_group": "I4mm", "property": "plasma frequency and Fermi velocity", "method": {"name": "r²SCAN", "program": "The DFT code and BoltzTraP2 26.3.1", "known_error": "In our tests on 28 metals, its plasma frequencies missed the measured ones by 13% in the median and were mostly too high, most of all in the magnets Fe and FeSn, at 1.7 and 2.6 times the measured."}, "notes": ["BoltzTraP2 interpolated the bands from 399 irreducible k-points. The sums over the Fermi surface are at 300 K, without spin–orbit coupling. The plasma frequency is Drude's, unscreened. All electrons are taken to have one mean free path λ, which isn't calculated. Correlations that make electrons heavier are left out."], "values": {"plasma_frequency_eV": 4.5, "rms_fermi_velocity_1e5_m_per_s": 5.89, "resistivity_times_mean_free_path_1e-16_ohm_m2": 15.8, "lowest_plasma_frequency_eV": 3.73, "highest_plasma_frequency_eV": 4.84, "resistivity_times_mean_free_path_along_best_axis_1e-16_ohm_m2": 13.4, "resistivity_times_mean_free_path_along_worst_axis_1e-16_ohm_m2": 24.5}, "structure": {"cell": {"a": 4.543, "c": 10.743}, "sites": [["Ba", "2a", 0, 0, 0], ["Au", "2a", 0, 0, 0.3797], ["Zn", "2a", 0, 0, 0.6326], ["Zn", "4b", 0, 0.5, 0.2484]], "relaxed_in": "r²SCAN", "starting_structure": "a calculated one from the Alexandria database"}, "ground_state": {"method": "r²SCAN", "program": "dft", "energy_above_hull_meV_per_atom": 54, "magnetic_order": "none"}, "notes_on_the_results": {"notes": ["The plasma frequency is 4.84 eV in the ab plane and 3.73 along c, with a root mean square of 4.50. On their own k-mesh, these sums have 0.50 states per eV and atom at the Fermi level.", "The resistivity times λ is 13.4 × 10⁻¹⁶ Ω m² in the ab plane and 24.5 along c, with a harmonic mean of 15.8."]}, "run_times": {"this_property": ["r²SCAN single point with band energies, 4 runs (5 atoms, 400 k-points): from 12 s (bands at 66 k-points) to 32 s (bands at 320 k-points) on 4 vCPUs (AMD EPYC), summing to 92 s.", "r²SCAN single point with band energies (5 atoms, 400 k-points, bands at 399 k-points): 11 s on 16 vCPUs (AMD EPYC).", "BoltzTraP2, band interpolation and Boltzmann transport, 3 runs (5 atoms, 5 bands): from 8 s (66 irreducible k-points) to 10 s (399 irreducible k-points) on 4 vCPUs (AMD EPYC), summing to 26 s.", "Together these used 11 vCPU-minutes."]}}